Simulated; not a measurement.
{"material": "amorphous SiO₂/largely crystalline HfO₂ with an oxide layer of 50% Pm and 50% Sm, at 10.9×10¹⁴ cations/cm²", "family": "thinner and thicker dipole layers between amorphous silica and largely crystalline hafnia", "design": {"dopant": "Pm", "codopant": "Sm", "share": 50, "cations": 12}, "added_cations_1e14_per_cm2": {"Pm": 5.44, "Sm": 5.44}, "method": "Learned potentials made this structure. NEP89 quenched the two films, and PET-MAD relaxed them, and then, with every mass set to 25 u, melted the middle of the stack at 5000 K, held it at 3200 K for 4.5 ps, cooled it to 1400 K in 9 ps and then to 100 K, and relaxed it. r²SCAN in our DFT code at 500 eV (PAW, Γ point, dipole correction) then relaxed it for up to 12 steps, towards 0.12 eV/Å. Atoms tagged 0 stayed where the potentials put them, and those tagged 2 moved as one body. The undoped stacks' and crystalline oxides' values were calculated beforehand in our DFT code, with the same PAW files. A threshold shift is the vacuum step of a blank, which is the same stack with a layer of HfO₂, less this stack's. The learned potential is poor for open 4f shells, so it melted La in place of Pm, and only the DFT relaxation tells the two apart. There Pm is trivalent, with its 4f electrons held in the core, so their levels are left out of the gap. The learned potential is poor for open 4f shells, so it melted Y in place of Sm, and only the DFT relaxation tells the two apart. There Sm is trivalent, with its 4f electrons held in the core, so their levels are left out of the gap. The blank's layer has as many cations as this one. What HSE06 adds to the blank is taken from a blank with eight. No cell was tested for whether bonds still join the silica to the hafnia.", "check_against_measurements": "At this dose the method failed its check. With La, Al and Y, mean shifts from the blank were 0.37 V off, where predicting no shift gives 0.29, though the three came out in the measured order. From the stack with no layer, which wasn't the check's zero, they were 0.20 V off. The measured values were interpolated or scaled from other doses, and the other elements and quantities are unchecked at this one. No measured shift was compared for Pm. No measured shift was compared for Sm.", "limits": "There is no silicon channel, gate metal or fixed charge, and the layer was put at the interface by hand. The potentials have no explicit long-range electrostatics. PET-MAD's energies favour large dipoles more than r²SCAN's do, so it probably exaggerates differences between layers. The slab's free faces can set its gap. The melt's height is fixed by an assumed volume for each oxide, which the added thickness mostly repeats.", "note": "This is one small glass. Its step scatters from glass to glass by 0.6 to 1.2 V, depending on the layer, so only the mean of many is a prediction. A state's shares are as our DFT code divides it among the atoms, and another division would give other shares.", "caution": "Some of these results are doubtful; see the notes after them.", "zero_of_the_shifts": "The blank only adds HfO₂ to HfO₂, which should shift nothing, yet its vacuum step lies 0.41 ± 0.05 V from that of the stack with no layer, for an unknown cause. So the zero of these shifts is unsure by about that much, and those from the blank were mostly more negative than the measured ones.", "threshold_shift_of_all_cells_V": {"mean": -0.766, "standard_error": 0.071, "cells": 128, "mean_from_the_stack_with_no_layer": -0.356}, "r2SCAN": {"vacuum_step_hafnia_less_silica_eV": -1.188, "slab_gap_eV": 4.038, "highest_filled_state_shares": {"O": 0.96, "Si": 0.0, "Hf": 0.04, "Pm": 0.0, "Sm": 0.0}, "lowest_empty_state_shares": {"O": 0.51, "Si": 0.01, "Hf": 0.29, "Pm": 0.13, "Sm": 0.06}, "threshold_shift_V": -0.069, "largest_force_left_eV_per_angstrom": 0.471, "dopants": {"Pm": {"effective_coordination_number": 4.52, "oxygen_bond_angstrom": 2.3, "share_of_its_oxygens_on_Si": 0.48, "share_of_its_oxygens_on_Hf": 0.26}, "Sm": {"effective_coordination_number": 5.89, "oxygen_bond_angstrom": 2.375, "share_of_its_oxygens_on_Si": 0.29, "share_of_its_oxygens_on_Hf": 0.64}}, "Si_O_Si_bridges": 41, "oxygens_on_one_Si": 14, "O_O_bonds": 0}, "HSE06_on_that_structure": {"vacuum_step_hafnia_less_silica_eV": -1.288, "slab_gap_eV": 5.098}, "structure_from_the_learned_potentials": {"cell_angstrom": [10.5, 10.5, 31.0], "elements": "O Si Si O O Si Si O O Si O O Si O O O O O Si O O O O O O O O O Si O O Si O O O Si Si O O O Si O O O Si O O Si O O Si Si Si O Si O O O O Si O O Si Si Si O Si Si O O O O Hf Hf O Hf Hf O O O Hf Hf O O O O O O O O O O Hf O O O Hf Hf Hf O O O O O O Hf O Hf O O O O O O O O O Hf Hf Hf O O O Hf O O O Hf O O Hf Hf Hf O O Hf O O Hf O O Hf O Hf Pm Pm O Pm O O Sm O Sm O O O O O O O O O Sm Sm Pm O Sm O O O O Pm Pm Sm", "tags": "100010111110100100110000101010101110111100001000010111000110101000100110121112112212122212122221121221112221121211222221211111121211212222111122111111111111111111111111111111", "positions_angstrom": [[10.187, 0.167, 9.93], [2.773, 7.508, 6.219], [5.548, 6.995, 7.023], [3.584, 1.217, 7.964], [10.335, 2.09, 11.562], [3.217, 6.475, 8.729], [9.884, 5.607, 10.718], [2.645, 4.472, 17.855], [4.382, 0.54, 10.251], [5.785, 10.41, 10.778], [8.461, 2.312, 9.61], [2.497, 7.604, 7.818], [0.739, 0.948, 10.882], [8.548, 8.969, 6.061], [0.393, 4.509, 6.798], [7.882, 2.432, 12.398], [6.854, 7.806, 7.535], [10.115, 5.268, 9.161], [3.447, 1.622, 9.512], [1.916, 1.559, 9.998], [9.142, 8.653, 8.631], [6.147, 5.694, 6.262], [2.276, 0.732, 5.832], [8.913, 0.657, 7.598], [0.836, 5.661, 11.467], [10.33, 0.14, 5.454], [1.381, 10.362, 11.912], [8.212, 4.478, 7.505], [2.601, 0.422, 15.805], [4.796, 1.503, 5.682], [8.875, 6.823, 10.883], [2.027, 4.667, 6.751], [5.506, 3.056, 13.415], [10.1, 8.577, 12.577], [6.086, 2.724, 10.656], [0.05, 9.358, 9.052], [5.302, 3.837, 9.734], [7.096, 0.147, 9.807], [5.638, 8.855, 11.061], [2.105, 7.786, 12.366], [6.69, 4.342, 6.962], [7.545, 0.778, 5.338], [4.416, 7.71, 6.067], [2.776, 3.269, 6.342], [6.247, 2.281, 12.21], [5.593, 3.934, 8.104], [2.401, 5.958, 5.784], [9.656, 5.201, 7.613], [9.346, 6.672, 7.002], [0.994, 0.058, 15.72], [8.824, 0.057, 6.066], [1.204, 4.362, 18.629], [0.93, 8.781, 11.752], [0.863, 8.446, 10.133], [1.202, 10.078, 6.159], [2.55, 5.073, 8.24], [4.798, 6.534, 8.383], [3.064, 6.581, 10.306], [3.82, 3.174, 9.786], [6.364, 1.635, 6.095], [5.631, 5.192, 10.488], [6.475, 1.238, 7.677], [8.908, 2.743, 11.14], [3.366, 1.736, 6.448], [7.773, 1.135, 8.66], [0.888, 9.844, 7.75], [2.336, 6.248, 11.712], [8.456, 7.984, 7.327], [6.737, 3.186, 5.85], [3.305, 5.5, 12.742], [5.997, 0.665, 12.254], [1.851, 8.677, 5.566], [6.067, 0.573, 20.486], [4.664, 2.144, 25.236], [0.945, 5.633, 19.553], [8.266, 3.567, 21.535], [1.135, 5.933, 21.491], [2.913, 0.995, 25.66], [9.891, 9.979, 22.015], [10.252, 0.836, 18.177], [2.911, 10.061, 24.133], [6.417, 10.06, 24.131], [1.51, 3.053, 19.567], [4.664, 3.397, 23.655], [3.584, 2.029, 20.886], [6.416, 8.687, 25.601], [9.914, 8.686, 25.613], [8.175, 8.649, 23.65], [4.776, 6.986, 19.056], [2.912, 6.248, 25.662], [6.238, 9.856, 22.066], [4.664, 0.672, 23.846], [9.912, 4.806, 24.137], [8.164, 5.925, 23.842], [6.415, 0.995, 25.66], [2.763, 4.389, 21.946], [9.751, 0.566, 20.081], [4.664, 7.394, 25.233], [4.034, 8.789, 18.264], [1.156, 8.648, 23.65], [8.166, 3.399, 23.653], [2.853, 2.028, 15.63], [10.182, 9.118, 19.684], [9.916, 4.76, 22.018], [1.163, 0.676, 23.844], [2.911, 4.808, 24.14], [4.663, 5.922, 23.847], [1.559, 2.389, 21.456], [6.463, 4.772, 21.944], [6.416, 3.436, 25.608], [4.755, 9.61, 19.971], [8.166, 0.675, 23.841], [4.71, 5.672, 15.438], [4.922, 4.313, 19.649], [1.163, 3.397, 23.657], [2.91, 8.688, 25.601], [6.414, 6.247, 25.66], [8.166, 2.142, 25.235], [6.414, 4.808, 24.137], [4.718, 3.542, 21.512], [4.665, 8.647, 23.65], [2.989, 9.822, 22.1], [3.272, 7.385, 16.96], [6.54, 3.4, 18.162], [2.258, 8.769, 19.36], [10.427, 7.425, 21.59], [1.265, 0.62, 20.705], [8.166, 7.394, 25.233], [6.457, 2.293, 21.454], [9.91, 3.434, 25.611], [1.258, 9.026, 21.257], [6.391, 5.978, 20.013], [1.16, 7.395, 25.234], [7.831, 10.459, 19.966], [9.911, 6.243, 25.662], [9.914, 10.056, 24.135], [9.914, 0.991, 25.662], [1.162, 5.923, 23.846], [4.445, 8.41, 21.614], [9.812, 2.299, 21.19], [10.099, 7.884, 16.56], [4.323, 5.6, 17.482], [2.914, 3.437, 25.612], [1.163, 2.141, 25.239], [6.707, 6.966, 11.168], [3.338, 7.404, 14.636], [9.046, 4.336, 11.316], [7.612, 7.466, 17.084], [6.4, 5.48, 17.772], [4.835, 3.522, 16.985], [3.549, 4.012, 14.586], [7.769, 2.857, 16.766], [8.332, 8.423, 21.3], [9.78, 3.656, 14.899], [7.232, 8.72, 14.93], [7.723, 4.17, 19.7], [5.607, 1.668, 18.746], [5.745, 9.167, 17.213], [3.583, 9.919, 14.986], [8.364, 5.986, 15.416], [1.979, 5.558, 15.034], [2.98, 0.128, 17.444], [9.845, 2.0, 16.348], [0.765, 9.313, 17.84], [9.491, 9.252, 14.625], [6.126, 7.314, 21.469], [10.493, 5.513, 15.844], [7.866, 7.163, 19.464], [8.47, 0.649, 15.295], [0.082, 4.069, 17.519], [2.675, 7.281, 21.58], [6.157, 0.012, 15.434], [7.607, 4.043, 14.724], [3.496, 2.286, 18.332]]}, "structure_after_r2SCAN": {"cell_angstrom": [10.5, 10.5, 31.0], "elements": "O Si Si O O Si Si O O Si O O Si O O O O O Si O O O O O O O O O Si O O Si O O O Si Si O O O Si O O O Si O O Si O O Si Si Si O Si O O O O Si O O Si Si Si O Si Si O O O O Hf Hf O Hf Hf O O O Hf Hf O O O O O O O O O O Hf O O O Hf Hf Hf O O O O O O Hf O Hf O O O O O O O O O Hf Hf Hf O O O Hf O O O Hf O O Hf Hf Hf O O Hf O O Hf O O Hf O Hf Pm Pm O Pm O O Sm O Sm O O O O O O O O O Sm Sm Pm O Sm O O O O Pm Pm Sm", "tags": "100010111110100100110000101010101110111100001000010111000110101000100110121112112212122212122221121221112221121211222221211111121211212222111122111111111111111111111111111111", "positions_angstrom": [[10.211, 0.164, 9.937], [2.773, 7.508, 6.219], [5.548, 6.995, 7.023], [3.584, 1.217, 7.964], [10.381, 2.073, 11.566], [3.217, 6.475, 8.729], [9.792, 5.581, 10.712], [2.348, 4.244, 17.313], [4.407, 0.408, 10.168], [5.802, 10.189, 10.618], [8.512, 2.28, 9.586], [2.497, 7.604, 7.818], [0.781, 0.93, 10.877], [8.548, 8.969, 6.061], [0.393, 4.509, 6.798], [7.848, 2.258, 12.275], [6.854, 7.806, 7.535], [10.115, 5.268, 9.161], [3.507, 1.598, 9.518], [1.981, 1.536, 10.028], [9.142, 8.653, 8.631], [6.147, 5.694, 6.262], [2.276, 0.732, 5.832], [8.913, 0.657, 7.598], [0.758, 5.665, 11.455], [10.33, 0.14, 5.454], [1.416, 10.337, 11.901], [8.212, 4.478, 7.505], [2.308, 0.158, 15.328], [4.796, 1.503, 5.682], [8.739, 6.746, 10.945], [2.027, 4.667, 6.751], [5.43, 2.789, 13.22], [10.113, 8.518, 12.438], [6.121, 2.6, 10.499], [0.05, 9.358, 9.052], [5.35, 3.863, 9.752], [7.134, 0.075, 9.749], [5.708, 8.637, 10.904], [2.1, 7.75, 12.317], [6.69, 4.342, 6.962], [7.545, 0.778, 5.338], [4.416, 7.71, 6.067], [2.776, 3.269, 6.342], [6.225, 2.078, 12.014], [5.593, 3.934, 8.104], [2.401, 5.958, 5.784], [9.656, 5.201, 7.613], [9.346, 6.672, 7.002], [0.749, -0.391, 15.195], [8.824, 0.057, 6.066], [0.932, 4.249, 18.153], [0.968, 8.773, 11.693], [0.912, 8.442, 10.083], [1.202, 10.078, 6.159], [2.55, 5.073, 8.24], [4.798, 6.534, 8.383], [3.031, 6.565, 10.289], [3.87, 3.153, 9.836], [6.364, 1.635, 6.095], [5.758, 5.144, 10.606], [6.475, 1.238, 7.677], [8.948, 2.689, 11.111], [3.366, 1.736, 6.448], [7.773, 1.135, 8.66], [0.888, 9.844, 7.75], [2.274, 6.211, 11.652], [8.456, 7.984, 7.327], [6.737, 3.186, 5.85], [3.282, 5.481, 12.652], [5.993, 0.458, 12.112], [1.851, 8.677, 5.566], [5.934, 0.455, 20.007], [4.523, 2.015, 24.736], [0.808, 5.615, 18.984], [8.096, 3.421, 21.038], [0.998, 5.806, 20.968], [2.772, 0.867, 25.16], [9.763, 9.882, 21.539], [10.3, 0.618, 17.704], [2.77, 9.933, 23.633], [6.275, 9.931, 23.631], [1.233, 3.019, 19.19], [4.522, 3.268, 23.154], [3.375, 1.938, 20.43], [6.275, 8.558, 25.101], [9.773, 8.557, 25.112], [8.034, 8.52, 23.15], [4.579, 6.863, 18.616], [2.77, 6.119, 25.162], [6.105, 9.713, 21.556], [4.523, 0.544, 23.346], [9.77, 4.677, 23.637], [8.022, 5.796, 23.342], [6.274, 0.866, 25.159], [2.609, 4.28, 21.474], [9.672, 0.441, 19.572], [4.522, 7.266, 24.733], [3.838, 8.642, 17.808], [1.014, 8.52, 23.15], [8.025, 3.27, 23.153], [2.352, 1.793, 15.314], [10.008, 8.971, 19.265], [9.788, 4.606, 21.497], [1.022, 0.547, 23.344], [2.769, 4.679, 23.64], [4.521, 5.793, 23.347], [1.356, 2.295, 21.048], [6.306, 4.644, 21.446], [6.274, 3.308, 25.108], [4.665, 9.469, 19.437], [8.024, 0.547, 23.341], [4.474, 5.666, 15.238], [4.67, 4.227, 19.142], [1.021, 3.268, 23.157], [2.768, 8.559, 25.101], [6.272, 6.118, 25.16], [8.024, 2.014, 24.735], [6.272, 4.68, 23.636], [4.544, 3.426, 21.024], [4.523, 8.518, 23.15], [2.883, 9.703, 21.603], [2.776, 7.233, 16.722], [6.268, 3.218, 17.686], [2.137, 8.645, 19.014], [10.301, 7.284, 21.119], [1.141, 0.526, 20.256], [8.024, 7.266, 24.732], [6.268, 2.169, 20.982], [9.768, 3.306, 25.111], [1.118, 8.915, 20.839], [6.251, 5.84, 19.488], [1.019, 7.267, 24.734], [7.709, 10.445, 19.447], [9.769, 6.114, 25.162], [9.773, 9.928, 23.635], [9.772, 0.863, 25.162], [1.02, 5.794, 23.346], [4.295, 8.268, 21.108], [9.606, 2.135, 20.73], [9.502, 7.645, 16.086], [4.008, 5.444, 17.211], [2.772, 3.308, 25.112], [1.021, 2.013, 24.739], [6.724, 6.884, 11.728], [3.087, 7.257, 14.468], [9.022, 4.272, 11.316], [7.143, 7.158, 16.417], [6.138, 5.282, 17.309], [4.553, 3.343, 16.502], [3.303, 3.848, 14.407], [7.574, 2.698, 16.362], [8.165, 8.309, 20.751], [9.545, 3.436, 14.42], [6.889, 8.346, 13.918], [7.497, 3.989, 19.201], [5.355, 1.51, 18.293], [5.404, 8.745, 16.437], [3.405, 9.821, 14.465], [7.868, 5.768, 14.7], [1.701, 5.466, 14.726], [2.738, -0.184, 16.936], [9.671, 1.741, 15.863], [0.577, 8.869, 17.375], [9.127, 9.024, 14.284], [5.977, 7.167, 20.943], [10.121, 5.369, 15.351], [7.622, 7.036, 18.777], [8.041, 0.37, 14.908], [-0.238, 3.912, 17.111], [2.546, 7.126, 21.142], [5.875, -0.359, 14.642], [7.367, 3.69, 14.35], [3.148, 2.017, 17.903]]}, "notes_on_the_results": {"known_limit": "Where our DFT code holds a lanthanide's 4f shell in the core, it uses pslibrary's PAW files with an added f projector. That projector was set by agreement with VASP, so a repeat in VASP isn't wholly independent. "}, "run_times": ["melt and quench of 2 cells with the learned potential PET-MAD, 64 runs (174 atoms): 3,325 to 5,804 s each on 4 vCPUs (AMD EPYC, Intel Xeon).", "r²SCAN relaxation in our DFT code, 128 runs (174 atoms): 193 to 1,130 s each on 16 vCPUs (AMD EPYC, Intel Xeon).", "HSE06 single point in our DFT code, 4 runs (174 atoms): 570 to 1,102 s each on 16 vCPUs (AMD EPYC, Intel Xeon)."]}